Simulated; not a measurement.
{"formula": "YFe2Ga", "space_group": "Pmma", "property": "Bader charges", "method": {"name": "r²SCAN, with Bader's analysis of the density", "program": "our DFT code", "known_error": "In our tests on over 100 crystals, our DFT code's and VASP's mean charges of an element differed by 0.01 e in the median, and by about 0.3 e at most, in perchlorates, where our DFT code's match a calculation with all the electrons."}, "notes": ["Sites are numbered by element in the order of the structure's list, and are given only where an element's atoms differ by 0.05 e or more.", "A Bader charge is not an oxidation state: in a salt it's usually smaller, and in an alloy it also counts how the atoms share the space.", "Our own script averages the atoms' charges, and gives any maximum of the density on a bond between two like atoms of a non-metal or metalloid to those atoms.", "Electrons between the atoms, as in an electride, count as an atom's unless the density has a maximum there.", "The remaining notes are on the crystal's structure and ground state.", "r²SCAN puts the magnetic metals Cr, Fe and Co too low in energy beside many of their compounds, so one that has been made can seem unstable, most of all where that element is among its competing phases.", "r²SCAN can give a metal moments that are too large, or that the real one lacks, and can choose the wrong order."], "structure": {"cell": {"a": 5.022, "b": 3.951, "c": 6.903}, "sites": [["Y", "2e", 0.25, 0, 0.3181], ["Fe", "2b", 0, 0.5, 0], ["Fe", "2e", 0.25, 0, 0.9038], ["Ga", "2f", 0.25, 0.5, 0.6732]], "relaxed_in": "r²SCAN", "starting_structure": "a calculated one, made by putting other elements into a structure from the Materials Project or the Crystallography Open Database and relaxing it with the learned potential PET-OMat"}, "values": {"mean_charges_e": {"Y": 1.57, "Fe": -0.33, "Ga": -0.91}, "charges_of_unlike_sites_e": {"Fe1": -0.28, "Fe2": -0.39}, "mean_basin_volumes_Å3": {"Y": 16.3, "Fe": 14.4, "Ga": 23.4}}, "ground_state": {"method": "r²SCAN", "program": "our DFT code", "energy_above_hull_meV_per_atom": 87, "magnetic_order": "ferromagnetic"}, "run_times": {"this_property": ["Our DFT code, r²SCAN single point with Bader charges (8 atoms, 660 k-points, spin-polarised): 38 s on 16 vCPUs (AMD EPYC)."]}}